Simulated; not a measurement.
{"material": "amorphous Si₅₇P₂₇Ti₁₆ oxide", "family": "silicate glasses and oxynitrides", "design": {"base": "Si", "second": "P", "second_percent": 27, "third": "Ti", "third_percent": 16, "fourth": null, "fourth_percent": 0, "nitrogen": 0}, "nominal_atomic_percent": {"O": 68.1, "P": 8.61, "Si": 18.18, "Ti": 5.1}, "method": "One cell of this glass, which learned potentials quenched from the melt and DFT then relaxed. One cell's values scatter about the glass's. Springs kept the hot anions from pairing. So fast a quench leaves more disorder than a real glass has, and the composition may really crystallise or unmix. VASP then calculated the cells in r²SCAN+rVV10 at one k-point, without spin. A cell counts as relaxed if no force is over 0.15 eV/Å. A learned potential proposes how the ions follow a strain or a field, and directions in which it slides are pinned. That can leave one cell's modulus a fifth too high. The moduli are Voigt's averages, an upper bound. Neighbours are counted within 1.32 times the cation's usual distance to its three nearest anions, and their means are over the cations. The mean bond length averages each kind of bond's median. The formation energy is from the elements' crystals and molecules, whose runs had their own cutoff and k-meshes, with no correction. The electrons' responses are plain r²SCAN's. The spectrum is of independent electrons on a finer mesh, with the empty bands raised by HSE06's shift. Tauc's line is fitted where α is 30,000 to 200,000 per cm, and no gap is given where it ends well below the cells' lowest transitions. The index is at 633 nm, from ε∞ in a finite field, with that spectrum's dispersion.", "check_against_measurements": {"summary": "Against measurements on dense films and bulk glasses of oxides and oxynitrides, this method's mean error, and its root-mean-square error in a change, were: density 1% low and 5% (45 cases); Young's modulus 18% low and 21% (29 cases); index 1% high and 3% (34 cases); dielectric constant κ 3% low and 37% (76 cases); Tauc gap 13% low and 23% (31 cases, and 1 with no value). Over amorphous materials of all sorts, they were 1% high and 2% for 50 bond lengths, and 1% high and 13% for 53 coordination numbers. No formation energy or thermal conductivity was compared.", "properties": {"density": {"bar": "met", "least_change_taken_as_resolved": "12%"}, "Young's modulus": {"bar": "missed, with an error in a change of 21% (23% among films), against a bar of 11% and 64% for predicting no change", "least_change_taken_as_resolved": "26%"}, "refractive index": {"bar": "missed, with an error in a change of 4.1% among films, against a bar of 3.5% and 19% for predicting no change", "least_change_taken_as_resolved": "7%"}, "dielectric constant κ": {"bar": "missed, with an error in a change of 37% (45% among films), against a bar of 15% and 90% for predicting no change", "least_change_taken_as_resolved": "45%"}, "Tauc gap": {"bar": "missed, with an error in a change of 23%, against a bar of 9% and 39% for predicting no change", "least_change_taken_as_resolved": "26%"}, "mean bond length": {"bar": "missed, with an error in a change of 2.7% among films, against a bar of 2% and 22% for predicting no change", "least_change_taken_as_resolved": "4%"}, "mean coordination number": {"bar": "missed, with an error in a change of 13% (15% among films), against a bar of 10% and 69% for predicting no change", "least_change_taken_as_resolved": "17%"}}}, "atoms_in_the_cell": {"O": 66, "P": 8, "Si": 18, "Ti": 5}, "density_g_per_cm3": 2.29, "youngs_modulus_gpa": 51.567, "mean_coordination": 4.129, "mean_bond_length_angstrom": 1.644, "formation_energy_ev_per_atom": -2.792, "static_dielectric_constant": 4.762, "refractive_index": 1.549, "tauc_gap_ev": 4.825, "bulk_modulus_gpa": 28.895, "shear_modulus_gpa": 21.44, "electronic_dielectric_constant": 2.347, "hse06_gap_between_levels_at_gamma_ev": 2.905, "failures": [], "structure_from_the_learned_potential": {"cubic_cell_side_angstrom": 11.35, "positions_angstrom": {"O": [[9.098, 1.274, 6.583], [8.395, 0.898, 0.736], [4.016, 4.861, 4.234], [9.196, 3.524, 5.334], [4.965, 7.286, 10.747], [9.379, 2.753, 2.099], [6.012, 9.819, 8.936], [0.575, 7.606, 6.164], [6.938, 8.295, 1.879], [0.194, 1.837, 6.665], [6.775, 0.465, 7.75], [9.161, 3.414, 7.86], [8.862, 5.317, 9.555], [8.41, 10.314, 3.547], [0.213, 4.19, 2.735], [7.749, 7.036, 4.72], [5.539, 6.532, 6.042], [4.51, 1.547, 1.4], [10.623, 11.342, 4.958], [7.811, 10.005, 11.263], [4.505, 0.443, 8.827], [6.54, 4.48, 4.438], [1.866, 8.118, 3.839], [10.81, 8.275, 8.321], [1.867, 3.129, 5.092], [9.893, 8.178, 2.536], [9.097, 0.384, 9.736], [9.09, 5.12, 3.289], [5.938, 10.524, 2.72], [2.944, 4.643, 9.635], [1.546, 5.674, 4.836], [8.529, 9.371, 8.287], [4.438, 7.447, 8.249], [2.456, 5.925, 2.321], [4.831, 1.55, 6.452], [6.601, 0.538, 10.26], [4.196, 8.463, 2.04], [8.838, 7.252, 11.337], [7.161, 2.639, 6.453], [7.54, 1.358, 2.995], [5.129, 2.671, 3.586], [1.251, 3.988, 7.615], [9.682, 9.058, 5.914], [10.708, 10.796, 7.549], [10.226, 9.645, 0.691], [5.525, 4.781, 2.227], [8.091, 5.472, 6.808], [2.542, 1.819, 7.5], [5.506, 5.379, 9.116], [5.633, 8.46, 4.207], [7.056, 2.906, 1.112], [2.844, 3.031, 2.578], [3.43, 0.77, 3.622], [6.712, 0.255, 5.11], [3.479, 5.252, 7.192], [3.139, 7.587, 5.991], [6.811, 7.428, 8.943], [1.468, 6.488, 8.441], [0.909, 8.252, 1.296], [0.055, 9.993, 2.95], [4.722, 2.955, 8.697], [6.69, 8.766, 6.567], [9.788, 4.902, 0.733], [7.198, 5.275, 0.229], [10.507, 5.777, 7.56], [4.986, 3.876, 11.165]], "P": [[5.958, 11.338, 8.96], [11.051, 9.017, 1.814], [8.129, 0.042, 10.757], [5.374, 6.922, 9.401], [8.719, 2.764, 6.53], [5.221, 4.209, 3.674], [3.853, 1.843, 2.7], [8.103, 2.026, 1.751]], "Si": [[0.179, 7.02, 7.614], [4.067, 1.763, 7.853], [9.953, 9.367, 7.502], [1.788, 7.209, 5.159], [10.064, 4.341, 2.255], [7.077, 11.226, 3.583], [10.606, 0.601, 6.441], [4.498, 4.208, 9.684], [6.141, 4.253, 0.84], [4.144, 6.667, 6.806], [9.119, 5.097, 7.978], [1.516, 2.749, 6.584], [2.234, 5.083, 8.236], [6.376, 1.216, 6.316], [7.061, 8.803, 8.117], [8.709, 5.657, 11.132], [6.428, 7.699, 5.355], [5.61, 8.899, 2.638]], "Ti": [[8.535, 8.612, 1.081], [8.144, 5.26, 4.867], [10.006, 9.802, 4.259], [1.939, 4.354, 3.584], [2.518, 7.628, 2.219]]}}, "structure_relaxed_by_dft": {"cubic_cell_side_angstrom": 11.41, "positions_angstrom": {"O": [[9.179, 1.363, 6.732], [8.46, 1.371, 0.32], [4.048, 4.896, 4.329], [9.257, 3.568, 5.422], [4.993, 7.284, 10.756], [9.419, 2.833, 2.078], [6.133, 9.851, 8.958], [0.594, 7.572, 6.193], [6.905, 8.344, 1.895], [0.259, 1.782, 6.681], [6.829, 0.37, 7.627], [9.22, 3.505, 7.958], [8.844, 5.39, 9.646], [8.369, 10.228, 3.62], [0.212, 4.234, 2.687], [7.819, 7.091, 4.758], [5.609, 6.544, 6.091], [4.611, 1.62, 1.441], [10.522, 0.019, 5.025], [7.779, 10.351, 0.242], [4.584, 0.389, 8.723], [6.593, 4.561, 4.466], [1.897, 8.113, 3.871], [11.024, 8.362, 8.385], [1.856, 3.123, 5.075], [9.821, 8.023, 2.415], [9.112, 0.102, 9.713], [9.165, 5.146, 3.358], [5.898, 10.551, 2.795], [2.974, 4.591, 9.644], [1.528, 5.649, 4.836], [8.628, 9.238, 8.355], [4.441, 7.402, 8.268], [2.477, 5.939, 2.348], [4.917, 1.642, 6.445], [6.655, 0.577, 10.155], [4.172, 8.491, 2.071], [8.749, 7.404, 11.322], [7.232, 2.699, 6.573], [7.728, 1.135, 2.693], [5.217, 2.748, 3.62], [1.256, 3.99, 7.597], [9.774, 9.046, 6.016], [10.732, 10.854, 7.603], [10.234, 9.729, 0.831], [5.484, 4.9, 2.286], [8.161, 5.548, 6.862], [2.622, 1.871, 7.488], [5.531, 5.359, 9.155], [5.633, 8.443, 4.238], [7.036, 3.065, 1.34], [2.914, 3.067, 2.614], [3.53, 0.826, 3.679], [6.848, 0.468, 4.993], [3.534, 5.192, 7.207], [3.164, 7.517, 6.0], [6.812, 7.411, 8.936], [1.534, 6.47, 8.455], [0.824, 8.222, 1.363], [11.345, 9.791, 3.123], [4.794, 2.902, 8.8], [6.744, 8.808, 6.583], [9.774, 5.063, 0.775], [7.189, 5.364, 0.273], [10.559, 5.863, 7.713], [5.01, 3.94, 11.254]], "P": [[6.041, 11.365, 8.878], [11.002, 8.93, 1.882], [8.144, 0.116, 10.786], [5.389, 6.904, 9.412], [8.785, 2.841, 6.638], [5.254, 4.281, 3.729], [3.942, 1.869, 2.734], [8.159, 2.122, 1.641]], "Si": [[0.236, 7.051, 7.677], [4.143, 1.78, 7.85], [10.056, 9.386, 7.599], [1.801, 7.175, 5.176], [10.106, 4.416, 2.257], [7.12, 11.258, 3.525], [10.635, 0.621, 6.52], [4.536, 4.184, 9.75], [6.121, 4.361, 0.907], [4.185, 6.617, 6.814], [9.154, 5.188, 8.074], [1.546, 2.743, 6.575], [2.272, 5.047, 8.242], [6.453, 1.292, 6.279], [7.129, 8.785, 8.134], [8.68, 5.786, 11.212], [6.472, 7.722, 5.383], [5.58, 8.93, 2.685]], "Ti": [[8.491, 8.7, 1.111], [8.209, 5.313, 4.911], [9.978, 9.856, 4.4], [1.941, 4.341, 3.568], [2.495, 7.644, 2.237]]}}, "run_times": ["melt and quench on the learned potential PET-MAD-S 1.6 (with VASP's single points, to correct its pressure), 6 runs (97 to 104 atoms): 4,003 to 10,750 s each on 4 vCPUs (AMD EPYC, Intel Xeon).", "r²SCAN+rVV10 relaxation in VASP, 6 runs (97 to 104 atoms): 229 to 1,303 s each on 16 vCPUs (AMD EPYC, Intel Xeon).", "r²SCAN response to a field in VASP, 4 runs (97 to 104 atoms): 1,793 to 2,028 s each on 16 vCPUs (AMD EPYC).", "r²SCAN+rVV10 force constants in VASP, 4 runs (97 to 104 atoms): 531 to 813 s each on 16 vCPUs (AMD EPYC, Intel Xeon).", "r²SCAN+rVV10 elastic constants in VASP, 6 runs (97 to 104 atoms): 764 to 2,145 s each on 16 vCPUs (AMD EPYC, Intel Xeon).", "HSE06 levels in VASP, 4 runs (97 to 104 atoms): 189 to 265 s each on 16 vCPUs (AMD EPYC).", "r²SCAN optical spectrum in VASP, 4 runs (97 to 104 atoms): 701 to 993 s each on 16 vCPUs (AMD EPYC).", "r²SCAN response to a field in VASP (again, by damped steps, as the Born charges had missed their sum rule), 3 runs (97 to 104 atoms): 1,329 to 1,448 s each on 16 vCPUs (Intel Xeon)."]}